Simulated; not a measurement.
{"formula": "LaPdAs", "space_group": "P6_3/mmc", "property": "Bader charges", "method": {"name": "r²SCAN, with Bader's analysis of the density", "program": "our DFT code", "known_error": "In our tests on over 100 crystals, our DFT code's and VASP's mean charges of an element differed by 0.01 e in the median, and by about 0.3 e at most, in perchlorates, where our DFT code's match a calculation with all the electrons."}, "notes": ["A Bader charge is not an oxidation state: in a salt it's usually smaller, and in an alloy it also counts how the atoms share the space.", "Our own script averages the atoms' charges, and gives any maximum of the density on a bond between two like atoms of a non-metal or metalloid to those atoms.", "Electrons between the atoms, as in an electride, count as an atom's unless the density has a maximum there."], "structure": {"cell": {"a": 4.406, "c": 8.01}, "sites": [["La", "2a", 0, 0, 0], ["Pd", "2c", "1/3", "2/3", 0.25], ["As", "2d", "1/3", "2/3", 0.75]], "relaxed_in": "r²SCAN", "starting_structure": "a calculated one from the Materials Project"}, "values": {"mean_charges_e": {"La": 1.66, "Pd": -0.66, "As": -1.0}, "mean_basin_volumes_Å3": {"La": 21.4, "Pd": 21.7, "As": 24.2}}, "ground_state": {"method": "r²SCAN", "program": "our DFT code", "energy_above_hull_meV_per_atom": 0, "magnetic_order": "none"}, "run_times": {"this_property": ["Our DFT code, r²SCAN single point with Bader charges (6 atoms, 726 k-points): 7 s on 4 vCPUs (AMD EPYC)."]}}